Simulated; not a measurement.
{"formula": "PbTaF7", "space_group": "P2_1/m", "property": "band gap", "method": {"name": "HSE06, without phonons or spin–orbit coupling, but for the values that name the coupling", "program": "dft", "known_error": "We have no test on such crystals, and in our tests on other compounds of early transition metals HSE06 was usually wider than the measured gap, mostly an edge of absorption, by 0.4 to 1.0 eV."}, "notes": ["HSE06's band edges were sought on its k-mesh, at points where the ground state's bands lie at or near their edges, and where its own levels pointed to a narrower gap. So a place that symmetry doesn't fix is usually taken from those bands, and is only rough.", "The change that spin–orbit coupling makes to the gap is from HSE06 made self-consistent with it.", "In our tests on five halides of Tl or Pb, HSE06's gap with the coupling was 0.4 to 1.0 eV narrower than the measured one.", "Coordinates of k are in the reciprocal axes of the conventional cell."], "structure": {"cell": {"a": 4.9, "b": 7.32, "c": 6.79, "beta": 93.92}, "sites": [["Pb", "2e", 0.0147, 0.25, 0.3187], ["Ta", "2e", 0.4639, 0.25, 0.7841], ["F", "2e", 0.1614, 0.25, 0.9488], ["F", "2e", 0.5937, 0.25, 0.5118], ["F", "2e", 0.6381, 0.25, 0.0543], ["F", "4f", 0.1969, 0.0774, 0.6403], ["F", "4f", 0.3264, 0.5303, 0.2097]], "relaxed_in": "r²SCAN", "starting_structure": "a calculated one from the Materials Project"}, "values": {"band_gap_eV": 6.81, "gap_type": "indirect", "valence_top_at": "near k = (0, 0.29, 0.5)", "conduction_bottom_at": "zone-boundary point k = (0.5, 0, −0.5)", "least_direct_gap_eV": 6.96, "least_direct_gap_at": "near k = (0, 0.29, 0.5)", "band_gap_with_spin_orbit_eV": 6.34, "least_direct_gap_with_spin_orbit_eV": 6.63}, "ground_state": {"method": "r²SCAN", "program": "dft", "energy_above_hull_meV_per_atom": 0, "band_gap_eV": 5.67, "band_gap_with_spin_orbit_eV": 5.27, "magnetic_order": "none"}, "run_times": {"this_property": ["HSE06 single point with band energies, 2 runs (18 atoms): 16 s (24 k-points, bands at 6 k-points) and 23 s (16 k-points, bands at 2 k-points) on 16 vCPUs (AMD EPYC).", "HSE06+SOC single point with band energies (18 atoms, 16 k-points, bands at 2 k-points): 2.3 min on 16 vCPUs (AMD EPYC).", "Together these used 47 vCPU-minutes."]}}